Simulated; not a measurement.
{"formula": "KRhF4", "space_group": "P2_1/c", "property": "band gap", "method": {"name": "HSE06, without phonons or spin–orbit coupling, but for the values that name the coupling", "program": "dft", "known_error": "In our tests on 13 compounds of Ru, Rh or Os without moments, to which it gave under 2.3 eV, HSE06's gap was always wider than the measured one, by 0.35 eV on average."}, "notes": ["If this gap lies between the filled and the empty d levels of Rh, excitations within that shell can absorb light far below it.", "Coordinates of k are in the reciprocal axes of the conventional cell."], "values": {"band_gap_eV": 3.15, "gap_type": "direct", "valence_top_at": "Γ", "conduction_bottom_at": "Γ", "least_direct_gap_eV": 3.15, "band_gap_with_spin_orbit_eV": 3.09}, "structure": {"cell": {"a": 6.394, "b": 5.29, "c": 5.036, "beta": 92.74}, "sites": [["K", "2a", 0, 0, 0], ["Rh", "2d", 0.5, 0, 0.5], ["F", "4e", 0.2012, 0.0772, 0.5235], ["F", "4e", 0.4173, 0.6708, 0.6592]], "relaxed_in": "r²SCAN", "starting_structure": "a calculated one from the Alexandria database"}, "ground_state": {"method": "r²SCAN", "program": "dft", "energy_above_hull_meV_per_atom": 6, "band_gap_eV": 1.38, "magnetic_order": "none"}, "notes_on_the_results": {"notes": ["The valence bands are as high at the zone-boundary point k = (0, 0.5, 0.5), to within 0.01 eV.", "The gap with spin–orbit coupling is HSE06's, less the 0.06 eV that the coupling takes from the gap in r²SCAN on this structure."]}, "run_times": {"this_property": ["HSE06 single point with band energies (12 atoms, 96 k-points, bands at 1 k-point): 21 s on 16 vCPUs (Intel Xeon).", "r²SCAN+SOC single point with band energies (12 atoms, 60 k-points, with a search for the band edges over many further k-points): 16 s on 16 vCPUs (Intel Xeon).", "Together these used 9.9 vCPU-minutes.", "Of these, the runs added for a study of the band edges with spin–orbit coupling (methods run: r²SCAN+SOC) used 4.3 vCPU-minutes.", "A calculation may also rest on runs that weren't added for it."]}}